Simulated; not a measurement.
{"formula": "Zn4Ga4Al3", "space_group": "P-1", "property": "orbital make-up of the electronic states", "method": {"name": "r²SCAN, with Löwdin's projections of the states", "program": "our DFT code", "known_error": "In our tests on 61 crystals, our DFT code and VASP agreed within 0.05 eV on a centre and 1 point on a share nine times in ten, but another choice of orbitals often changes a share by 10 to 60% of itself, and typically moves a centre by 0.1 eV, or by 0.3 for an early metal's d and 0.7 for a metal's p."}, "notes": ["Our DFT code projects the states on free atoms' orbitals, made orthogonal by Löwdin's method, and our own script averages over energy, so counts and shares are approximate.", "A shell's centre is the mean energy of the middle 80% of its filled states, over all its element's atoms, and its marks are the means around their 10% and 90% points. Its count includes its share of the bonds, so a formally empty shell has one too.", "In our tests against measurement (in arXiv:1505.05245 and arXiv:2007.11150), r²SCAN put the d states of Zn and Cd 1.6 to 3.2 eV too high.", "Energies are from the Fermi level, and states are counted down to −17 eV. A shell may have gaps between its marks, so its centre is a mean and needn't be a level. Weight in a distant band can pull a mark far out, and the centre too.", "Densities of states are of both spins, and are converged to about 5%, except beside narrow peaks and in dips. Those at the Fermi level are averaged over about 0.1 eV, so beside a steep edge they take in its tail.", "The rest of the states lies in shells that aren't named, such as most elements' outer s, or in no orbital, as between the atoms. Most metals' empty p shells aren't projected on, so their neighbours' counts and shares take in part of that weight.", "The remaining notes are on the crystal's structure and ground state.", "The crystal's structure is within 0.1 Å of space group C2/m."], "caution": "The crystal's structure or ground state is in some doubt; see the notes after the results.", "structure": {"cell": {"a": 2.814, "b": 7.348, "c": 9.295, "alpha": 105.74, "beta": 90.15, "gamma": 100.5}, "sites": [["Zn", "2i", 0.3413, 0.657, 0.9288], ["Zn", "2i", 0.4069, 0.8137, 0.4419], ["Ga", "2i", 0.2616, 0.5292, 0.6355], ["Ga", "2i", 0.4618, 0.9197, 0.7306], ["Al", "1a", 0, 0, 0], ["Al", "2i", 0.1307, 0.2722, 0.8155]], "relaxed_in": "r²SCAN", "starting_structure": "a calculated one from the Alexandria database"}, "values": {"filled_shells": {"Zn 3d": {"electrons_per_atom": 9.9, "centre_eV": -7.86, "lower_mark_eV": -8.2, "upper_mark_eV": -7.4}, "Ga 4s": {"electrons_per_atom": 1.2, "centre_eV": -6.03, "lower_mark_eV": -10.3, "upper_mark_eV": -1.3}, "Ga 4p": {"electrons_per_atom": 2.3, "centre_eV": -4.18, "lower_mark_eV": -9.0, "upper_mark_eV": -0.8}, "Al 3p": {"electrons_per_atom": 2.5, "centre_eV": -4.45, "lower_mark_eV": -9.1, "upper_mark_eV": -0.9}}, "states_at_the_fermi_level_per_eV_per_atom": 0.32, "mean_states_per_eV_per_atom_in_ranges_from_the_fermi_level": {"−1.5 to 0 eV": 0.3, "−0.3 to 0 eV": 0.32, "0 to 0.3 eV": 0.32, "0 to 1.5 eV": 0.34}, "shares_at_the_fermi_level_percent": {"Ga 4p": 32, "Al 3p": 23, "Ga 4s": 12, "Zn 3d": 1, "the rest": 32}, "states_at_the_fermi_level_per_eV_per_atom_of_its_element": {"Zn 3d": 0.012, "Ga 4s": 0.11, "Ga 4p": 0.29, "Al 3p": 0.27}}, "ground_state": {"method": "r²SCAN", "program": "our DFT code", "energy_above_hull_meV_per_atom": 78, "magnetic_order": "none"}, "notes_on_the_results": {"notes": ["Within 1.5 eV of the Fermi level the density of states, per eV and atom and averaged over about 0.1 eV, is highest (0.37) at +1.25 eV. Within 1.5 eV of the Fermi level it is lowest (0.28) at −1.00 eV.", "The remaining notes are on the crystal's structure and ground state.", "The crystal's relaxation moved far from the starting structure."]}, "run_times": {"this_property": ["Our DFT code, r²SCAN single point with density of states (11 atoms, 260 k-points, 1,920-point k-mesh for the density of states): 57 s on 16 vCPUs (AMD EPYC)."]}}